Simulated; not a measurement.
{"formula": "Cs2SrPu3O12", "space_group": "R-3m", "property": "effective masses", "method": {"name": "r²SCAN without spin–orbit coupling or phonons, as the bare bands' conductivity masses, averaged over each edge's carriers at 300 K", "program": "The DFT code and BoltzTraP2 26.3.1"}, "notes": ["A carrier's mass is the harmonic mean over directions.", "The distance to the next band is the least at one k-point, among the states within 0.1 eV of the edge.", "The masses are averaged over magnetic domains.", "The moments are held in their order, which a real crystal may have lost at 300 K. Another order, even of nearly the same energy, can halve or double a heavy mass.", "Values are capped at 50 mₑ. A heavier mass is only rough, and the interpolation's noise can make it far too light.", "In reality an actinide's 5f bands are much changed by spin–orbit coupling and by correlation, which are left out, so the figures for any edge that is made of them are only a rough guide.", "The remaining notes are on the crystal's structure and ground state.", "A partly filled 5f shell has several states in r²SCAN, and a calculation can end in one that is up to 0.1 eV per atom above the lowest, with another gap and another ranking of the magnetic orders.", "r²SCAN puts the filled 5f levels of plutonium too high and the empty ones too low, so the real gap may be much wider than r²SCAN's, as it was by 1.5 to 2 eV in our tests of three dioxides.", "With spin–orbit coupling a gap in r²SCAN is usually too narrow, so it needn't be nearer the real one than the gap without.", "r²SCAN can choose the wrong magnetic order, or give one to a crystal that really has none."], "caution": "Some of these results are doubtful; see the notes after them.", "values": {"electron_mass_mₑ": 8.2, "electron_masses_by_direction_mₑ": {"in the ab plane": 5.5, "along c": "over 50"}, "electron_density_of_states_mass_mₑ": 9.6, "effective_density_of_conduction_states_at_300_K_per_cm3": 7.5e+20, "distance_to_the_next_conduction_band_of_its_spin_eV": 0.0, "hole_mass_mₑ": 12, "hole_masses_by_direction_mₑ": {"in the ab plane": 7.7, "along c": "over 50"}, "hole_density_of_states_mass_mₑ": 11, "effective_density_of_valence_states_at_300_K_per_cm3": 9e+20, "distance_to_the_next_valence_band_of_its_spin_eV": 0.52}, "structure": {"cell": {"a": 8.096, "c": 17.434}, "sites": [["Cs", "6c", 0, 0, 0.3906], ["Sr", "3a", 0, 0, 0], ["Pu", "9d", 0.5, 0, 0.5], ["O", "18h", 0.1248, 0.8752, 0.159], ["O", "18h", 0.1692, 0.8308, 0.9386]], "relaxed_in": "r²SCAN", "starting_structure": "a calculated one from the Alexandria database"}, "ground_state": {"method": "r²SCAN", "program": "dft", "energy_above_hull_meV_per_atom": 38, "magnetic_order": "antiferromagnetic"}, "notes_on_the_results": {"notes": ["Electrons: 5.47 mₑ in the ab plane and 770 along c, with a harmonic mean of 8.18. Their density-of-states mass, with all bands and valleys, is 9.61 mₑ. At the edge's own wavevector, the next band of its spin lies 0.05 eV higher. Among the states within 0.1 eV of the edge, that vertical distance falls to zero.", "Holes: 7.72 mₑ in the ab plane and 2300 along c, with a harmonic mean of 11.6. Their density-of-states mass, with all bands and valleys, is 10.9 mₑ. At the edge's own wavevector, the next band of its spin lies 0.64 eV lower. Among the states within 0.1 eV of the edge, that vertical distance falls to about 0.52 eV.", "HSE06 puts a band edge in another valley, so the masses may differ from these.", "The gap of these bands, 1.05 eV, is well under HSE06's, 2.73, so their edges may be other states than the real ones, or have other shapes.", "The magnetic cell is twice as large as the crystal's primitive cell. That folds the bands, so the next band can be the same one, brought from another wavevector.", "The remaining notes are on the crystal's structure and ground state.", "The ground state's moments on plutonium are the spins alone, without the orbital moments that spin–orbit coupling brings. The real moments on plutonium, and their order, may be quite different, or they may vanish.", "In its magnetic order, a distortion strains the crystal by up to 1.5% and shifts atoms by up to 0.08 Å, which is averaged out in the structure that is given.", "The ground state's band edges weren't searched for again with spin–orbit coupling, so its gap with that may be too wide."], "on_the_method": {"known_error": "We have no test on magnets or on bands as narrow as its electrons' and holes', whose masses depend strongly on the functional, and whose real carriers often hop as small polarons."}}, "run_times": {"this_property": ["r²SCAN single point with band energies, 6 runs (36 atoms, 60 k-points, spin-polarised): from 3.0 min (bands at 32 k-points) to 18 min (bands at 160 k-points) on 16 vCPUs, summing to 81 min.", "BoltzTraP2, band interpolation and Boltzmann transport (36 atoms, 20 bands, 191 irreducible k-points): 5 s on 4 vCPUs (AMD EPYC).", "Together these used 22 vCPU-hours."]}}